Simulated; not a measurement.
{"formula": "Ca3GeN3", "space_group": "R-3", "property": "quasiparticle band gap", "method": {"name": "G₀W₀ from r²SCAN, without phonons or spin–orbit coupling, but for the values that name the coupling", "program": "dft", "known_error": "In our tests on 44 semiconductors without heavy atoms, none an oxide, G₀W₀ from r²SCAN missed the measured band gap by 0.15 eV on average, and was more often too wide."}, "notes": ["For the gap with spin–orbit coupling, each band edge is moved as the coupling moves it in r²SCAN.", "The DFT code gives the quasiparticle levels, and our own scripts extrapolate them in plane waves and k-points and interpolate them onto a denser mesh of k-points.", "Coordinates of k are in the reciprocal axes of the conventional cell."], "structure": {"cell": {"a": 9.176, "c": 9.289}, "sites": [["Ca", "18f", 0.047, 0.2783, 0.1755], ["Ge", "6c", 0, 0, 0.3695], ["N", "18f", 0.0426, 0.2143, 0.6951]], "relaxed_in": "r²SCAN", "starting_structure": "a calculated one from the Open Quantum Materials Database"}, "values": {"band_gap_eV": 1.53, "gap_type": "indirect", "valence_top_at": "near k = (0, 0, 0.6)", "conduction_bottom_at": "Γ", "least_direct_gap_eV": 1.87, "least_direct_gap_at": "near k = (0, 0, 0.4)", "numerical_error_eV": 0.07, "quasiparticle_weight_at_valence_top": 0.75, "quasiparticle_weight_at_conduction_bottom": 0.78, "gap_between_the_same_states_in_r²SCAN_eV": 0.79, "gap_between_the_same_states_with_bare_exchange_eV": 6.1, "band_gap_with_spin_orbit_eV": 1.53, "least_direct_gap_with_spin_orbit_eV": 1.87}, "ground_state": {"method": "r²SCAN", "program": "dft", "energy_above_hull_meV_per_atom": 0, "band_gap_eV": 0.79, "magnetic_order": "none"}, "notes_on_the_results": {"notes": ["On 64 k-points, with the screening and the empty bands cut off at 100 eV, G₀W₀'s gap is an unconverged 1.23 eV. Extrapolating the mesh, from 32 and 64 points, changes that by 0.00 eV. Extrapolating the basis, by runs with harder PAW files and cutoffs of up to 260 eV on a coarser mesh, and by a remainder that is fitted to higher cutoffs in small cells, changes it by +0.30 eV. An edge lies between the mesh's points, where the correction is interpolated. The numerical error is about ±0.07 eV, mostly from the basis.", "Spin–orbit coupling changes r²SCAN's gap by under 0.02 eV."]}, "run_times": {"this_property": ["G₀W₀@r²SCAN quasiparticle energies with their ground state, 3 runs (14 atoms): from 7 s (32 k-points, 572 bands, 100 eV screening cutoff) to 49 s (4 k-points, 2,209 bands, 260 eV screening cutoff) on 16 vCPUs, summing to 86 s.", "G₀W₀@r²SCAN quasiparticle energies with their ground state, 3 runs (14 atoms, 4 k-points): from 23 s (572 bands, 100 eV screening cutoff) to 74 s (1,146 bands, 165 eV screening cutoff) on 4 vCPUs (Intel Xeon), summing to 2.4 min.", "r²SCAN single point with band energies, 2 runs (14 atoms, 5×5×5 k-mesh): 12 s (bands at 1 k-point) and 17 s (bands at 10 k-points) on 4 vCPUs (Intel Xeon).", "r²SCAN+SOC single point with band energies (14 atoms, 81 k-points, with a search for the band edges over many further k-points): 23 s on 16 vCPUs (Intel Xeon).", "Together these used 41 vCPU-minutes."]}}